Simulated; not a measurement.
{"series": "added X (17.9 per nm², or 3/2 for each (1×1) cell of the unreconstructed face), on bare VN(100)", "what_changes": "the halogen X", "about": "These values are gathered from the members' own records, and the series may have further members that aren't given here. A pair of members is compared in the methods that have both. The methods disagree on it if two put it in opposite orders, each by more than any stated margin, and it's otherwise too close to tell if one is within that margin. Signs are counted likewise. A percentage is null where the mean size is within the margin. Agreement between methods doesn't show that they're right.", "quantities": [{"quantity": "the mean energy of 1/2 X₂(g) → X(surface), in eV", "methods_and_checks": ["r²SCAN+rVV10, on the lowest structures that a search on learned potentials and DFT's relaxations found. A mean or a change counts from the starting surface. RPBE and rev-vdW-DF2 are single points on the r²SCAN+rVV10 structures and lattice, and of those only rev-vdW-DF2 has dispersion. The cell keeps the untreated lattice, so a modified layer can be strained. Energies have no zero-point, thermal or spin–orbit terms, and none is a barrier. These values haven't been checked against measurements."], "members": [{"member": "F", "note": "Back bonds broken in the cell: 23. Added atoms that lie beneath a neighbour: 7. Atoms other than H, N, O, S and halogens that lie over 1.2 Å from the starting places that they best match: 8 V (up to 6.2 Å; 8 lifted by over 1.5 Å, and at most 5.9). With so many moved, another matching of the atoms could give far fewer broken and new bonds. New bonds among the surface's own atoms: 3 V–N. The added atoms have parted a group of 32 of its own atoms from the rest, so which atom came from where is unsure. Its own record lists a doubt.", "r²SCAN+rVV10": -3.68, "RPBE": -3.28, "rev-vdW-DF2": -3.38}, {"member": "Cl", "note": "Back bonds broken in the cell: 15. Added atoms that lie beneath a neighbour: 3. Atoms other than H, N, O, S and halogens that lie over 1.2 Å from the starting places that they best match: 3 V (up to 5.1 Å; 3 lifted by over 1.5 Å, and at most 4.3). New bonds among the surface's own atoms: 2 V–N. Its own record lists a doubt.", "r²SCAN+rVV10": -1.45, "RPBE": -0.9, "rev-vdW-DF2": -1.21}, {"member": "Br", "note": "Back bonds broken in the cell: 21. Added atoms that lie beneath a neighbour: 6. Atoms other than H, N, O, S and halogens that lie over 1.2 Å from the starting places that they best match: 9 V (up to 8.0 Å; 8 lifted by over 1.5 Å, and at most 8.0). With so many moved, another matching of the atoms could give far fewer broken and new bonds. The added atoms have parted a group of 31 of its own atoms from the rest, so which atom came from where is unsure. Its own record lists a doubt.", "r²SCAN+rVV10": -0.93, "RPBE": -0.5, "rev-vdW-DF2": -0.76}], "agreement": {"margin": 0.03, "all methods": {"on_each_member's_sign": {"agree": 3, "disagree": 0}, "on_each_pair's_order": {"agree": 3, "disagree": 0}}, "RPBE against r²SCAN+rVV10": {"on_each_member's_sign": {"agree": 3, "disagree": 0}, "on_each_pair's_order": {"agree": 3, "disagree": 0}, "mean_difference": 0.46, "mean_absolute_difference_as_percent_of_the_mean_size": 22.8, "mean_absolute_difference_in_changes_between_members_as_percent_of_their_mean_size": 5.5}, "rev-vdW-DF2 against r²SCAN+rVV10": {"on_each_member's_sign": {"agree": 3, "disagree": 0}, "on_each_pair's_order": {"agree": 3, "disagree": 0}, "mean_difference": 0.237, "mean_absolute_difference_as_percent_of_the_mean_size": 11.7, "mean_absolute_difference_in_changes_between_members_as_percent_of_their_mean_size": 4.7}}}, {"quantity": "the change of the work function, in eV", "methods_and_checks": ["r²SCAN+rVV10, on the lowest structures that a search on learned potentials and DFT's relaxations found. A mean or a change counts from the starting surface. RPBE and rev-vdW-DF2 are single points on the r²SCAN+rVV10 structures and lattice, and of those only rev-vdW-DF2 has dispersion. The cell keeps the untreated lattice, so a modified layer can be strained. Energies have no zero-point, thermal or spin–orbit terms, and none is a barrier. These values haven't been checked against measurements. A rebuilt layer's shift of levels depends on the structure that its search ended in, which all the methods share. In 76 such layers a second search moved it by a mean 22% (0.24 eV) in r²SCAN+rVV10, and by up to 2 eV, with a change of sign. It moved 78 plain overlayers' shifts by a mean 4%, and seven of those by 0.05 to 0.5 eV."], "members": [{"member": "F", "note": "Its own record lists a doubt.", "r²SCAN+rVV10": 2.55, "RPBE": 2.22, "rev-vdW-DF2": 2.05}, {"member": "Cl", "note": "Its own record lists a doubt.", "r²SCAN+rVV10": 2.73, "RPBE": 2.42, "rev-vdW-DF2": 2.09}, {"member": "Br", "note": "Its own record lists a doubt.", "r²SCAN+rVV10": 2.45, "RPBE": 2.0, "rev-vdW-DF2": 1.66}], "agreement": {"margin": 0.03, "all methods": {"on_each_member's_sign": {"agree": 3, "disagree": 0}, "on_each_pair's_order": {"agree": 3, "disagree": 0}}, "RPBE against r²SCAN+rVV10": {"on_each_member's_sign": {"agree": 3, "disagree": 0}, "on_each_pair's_order": {"agree": 3, "disagree": 0}, "mean_difference": -0.363, "mean_absolute_difference_as_percent_of_the_mean_size": 14.1, "mean_absolute_difference_in_changes_between_members_as_percent_of_their_mean_size": 50.0}, "rev-vdW-DF2 against r²SCAN+rVV10": {"on_each_member's_sign": {"agree": 3, "disagree": 0}, "on_each_pair's_order": {"agree": 3, "disagree": 0}, "mean_difference": -0.643, "mean_absolute_difference_as_percent_of_the_mean_size": 25.0, "mean_absolute_difference_in_changes_between_members_as_percent_of_their_mean_size": 103.6}}}, {"quantity": "the energy to take off VX(g), in eV", "methods_and_checks": ["r²SCAN+rVV10. Each value is one local removal from the lowest structure that a search found, with ligands from within 5 Å. What stays behind was only relaxed, so a value is an upper bound, and can jump by several eV between members with the atom that was within reach and how well its hole heals. All the methods share those structures, so their agreement doesn't make such a jump a trend in etching. None has been checked against a measurement. RPBE and rev-vdW-DF2 are single points on the r²SCAN+rVV10 structures and lattice, and of those only rev-vdW-DF2 has dispersion. The cell keeps the untreated lattice, so a modified layer can be strained. Energies have no zero-point, thermal or spin–orbit terms, and none is a barrier."], "members": [{"member": "F", "note": "Bonds cut: 5 V–N and 2 V–F. It had 1 of its 1 ligand, but by the net change it left 1 of those behind, and took 1 from other atoms. With the rest in its lowest known form it would be 6.49 eV in r²SCAN+rVV10, by a run with a doubt. Its own record lists a doubt.", "r²SCAN+rVV10": 6.91, "RPBE": 5.55, "rev-vdW-DF2": 6.95}, {"member": "Br", "note": "Bonds cut: 4 V–Br. It had 1 of its 1 ligand already. With the rest in its lowest known form it would be 5.55 eV in r²SCAN+rVV10, by a run with a doubt. Its own record lists a doubt.", "r²SCAN+rVV10": 6.06, "RPBE": 5.31, "rev-vdW-DF2": 6.09}], "agreement": {"margin": 0.03, "all methods": {"on_each_member's_sign": {"agree": 2, "disagree": 0}, "on_each_pair's_order": {"agree": 1, "disagree": 0}}, "RPBE against r²SCAN+rVV10": {"on_each_member's_sign": {"agree": 2, "disagree": 0}, "on_each_pair's_order": {"agree": 1, "disagree": 0}, "mean_difference": -1.06, "mean_absolute_difference_as_percent_of_the_mean_size": 16.3, "mean_absolute_difference_in_changes_between_members_as_percent_of_their_mean_size": 71.8}, "rev-vdW-DF2 against r²SCAN+rVV10": {"on_each_member's_sign": {"agree": 2, "disagree": 0}, "on_each_pair's_order": {"agree": 1, "disagree": 0}, "mean_difference": 0.035, "mean_absolute_difference_as_percent_of_the_mean_size": 0.5, "mean_absolute_difference_in_changes_between_members_as_percent_of_their_mean_size": 1.2}}}, {"quantity": "the energy to take off VX₄(g), in eV", "methods_and_checks": ["r²SCAN+rVV10. Each value is one local removal from the lowest structure that a search found, with ligands from within 5 Å. What stays behind was only relaxed, so a value is an upper bound, and can jump by several eV between members with the atom that was within reach and how well its hole heals. All the methods share those structures, so their agreement doesn't make such a jump a trend in etching. None has been checked against a measurement. RPBE and rev-vdW-DF2 are single points on the r²SCAN+rVV10 structures and lattice, and of those only rev-vdW-DF2 has dispersion. The cell keeps the untreated lattice, so a modified layer can be strained. Energies have no zero-point, thermal or spin–orbit terms, and none is a barrier."], "members": [{"member": "Cl", "note": "Bonds cut: 3 V–Cl. It had 4 of its 4 ligands already. Its own record lists a doubt.", "r²SCAN+rVV10": 0.49, "RPBE": -2.05, "rev-vdW-DF2": 0.04}, {"member": "Br", "note": "Bonds cut: 5 V–N and 5 V–Br. It had 1 of its 4 ligands, and took 3 from other atoms. With the rest in its lowest known form it would be 1.95 eV in r²SCAN+rVV10, by a run with a doubt. Its own record lists a doubt.", "r²SCAN+rVV10": 2.27, "RPBE": -0.18, "rev-vdW-DF2": 1.82}], "agreement": {"margin": 0.03, "all methods": {"on_each_member's_sign": {"agree": 0, "disagree": 2}, "on_each_pair's_order": {"agree": 1, "disagree": 0}}, "RPBE against r²SCAN+rVV10": {"on_each_member's_sign": {"agree": 0, "disagree": 2}, "on_each_pair's_order": {"agree": 1, "disagree": 0}, "mean_difference": -2.5, "mean_absolute_difference_as_percent_of_the_mean_size": 180.8, "mean_absolute_difference_in_changes_between_members_as_percent_of_their_mean_size": 5.1}, "rev-vdW-DF2 against r²SCAN+rVV10": {"on_each_member's_sign": {"agree": 2, "disagree": 0}, "on_each_pair's_order": {"agree": 1, "disagree": 0}, "mean_difference": -0.45, "mean_absolute_difference_as_percent_of_the_mean_size": 32.6, "mean_absolute_difference_in_changes_between_members_as_percent_of_their_mean_size": 0.0}}}]}